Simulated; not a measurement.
{"film": "amorphous InGaZnO₄ of low density (5.53 g/cm³)", "defect": "an oxygen vacancy", "method": "Plane-wave PAW DFT in VASP 6.6.1, with the potentials In_d, Ga_d_GW, Zn, O and H, at 450 eV, in a periodic amorphous cell of about 72 metal atoms, made self-consistent at the one k-point (¼, ¼, ¼). Each run begins with a rough one in PBEsol, which in a charged cell gives a BRMIX warning, as it starts from neutral atoms. Every run is a single point at a structure that r²SCAN relaxed in our DFT code, in a cell that a learned potential had quenched. A defect's structure is a minimum from a search about one site. It needn't be the lowest there, nor its charge the stable one. The cell has one defect for about 100 O, and a uniform background cancels any charge. Its O are matched to the perfect film's by the least movement, which also names any vacant site, and a distance from the defect is from the nearest of that site and its H. The O K edge is the absorption of X-rays by one O's 1s electron, in the dipole approximation, as the mean of three polarisations. The cell is made self-consistent, without spin, with a whole 1s electron or half of one taken from that O and from the cell, in the meta-GGA r²SCAN or LAK. With that density held, the empty levels are found at four special k-points. A line's energy is its level, plus the cost in total energy of the whole hole in the same functional, plus one constant for each method, which puts crystalline ZnO's highest peak at 537.6 eV, the median of seven published spectra, which span 1.1 eV. Lines are Gaussians, 1 eV wide at half height, and there are no vibrations or excitations of a second electron. Everything is for 528 to 548 eV. The edge is where the cross-section first reaches 0.25 Mb, the mean energy is weighted by it, and a peak is a maximum that stands out by 3% of the highest. An initial-state shift is the depth of r²SCAN's 1s level with no hole, less the mean in the perfect cell. For that, the levels of the half of the atoms that lie furthest from the defect are aligned with the perfect cell's. The O is the hydroxyl's, or at a vacancy the one within 4 Å whose level the vacancy changes most, up or down. It's compared with the O at the same site of the perfect film. A film's spectrum would be the mean over all its O. The initial-state shifts aren't corrected for the charged defect's periodic images or background. In, Ga and Zn count as bonded to O within 2.65, 2.35 and 2.5 Å, and to H within 2.45, 2.2 and 2.25, and H to O within 1.3.", "film's_making": "The film is modelled by 8 cubic, periodic and stoichiometric cells of 168 atoms, with no surface and no hydrogen of their own. A learned potential cooled each from a melt, at 10 K/ps from 1,900 to 700 K, in a swollen box that it then released, which left it less dense, with wider voids. r²SCAN relaxed the cells to zero pressure, though a cube keeps a shear stress of about 1 GPa, and aged them: it put a vacancy (neutral, and +2) or a proton at each O, or a hydride beside each metal atom, relaxed, undid that and relaxed again, and kept any form that was over 0.04 eV lower with no O–O or metal–metal bond. A wider search can still find lower ones. A sputtered or ALD film isn't made so, and its structure may differ.", "known_errors": "At three sites in r²SCAN with a whole hole, a 3×3×3 mesh in place of the four k-points changed the cross-section by 1% on average, and moved the edge and peaks by at most 0.1 eV, though a faint peak can come or go. No larger cell was tried, and no second code has repeated a spectrum.", "lab_check": "Six measured peaks of crystalline β-Ga₂O₃, In₂O₃ and Mg(OH)₂ were compared with our nearest ones. On the scale that we had fixed beforehand, from the highest peaks of ZnO and MgO, r²SCAN's with a whole hole were 1.0 eV off on average, or 30% of the peaks' spacing, which misses our bar of 15%. That matched different peaks of MgO, so after seeing the spectra we set the scale here on ZnO alone. On it the miss is 0.5 eV (15%) with a whole hole in either functional, which is no fresh test. Half a hole does as well on the oxides, but gives no separate first peak in the hydroxide. The heights weren't checked, and we found no measured spectrum of a film like these or of a defect.", "series": "O K edges: oxygen vacancies in amorphous InGaZnO₄ of low density (5.53 g/cm³)", "cell": {"name": "cell 7, site 120", "atoms_with_no_defect": "In24 Ga24 Zn24 O96", "side_Å": 13.14, "film's_density_g/cm³": 5.53}, "charge": "+2", "metals_about_the_vacant_site_in_the_perfect_film": "Ga2Zn", "atoms_within_4_Å_of_the_defect_or_described_below,_by_their_numbers_in_this_cell,_xyz_in_Å": "the vacant site: 0.00 0.00 0.00; O 91: 0.83 1.42 0.48; Ga 28: 1.77 0.11 -0.31; Zn 49: -0.83 1.06 1.50; Ga 25: -0.90 -0.97 -1.62; O 158: 1.05 -1.18 -1.55; O 90: -0.73 0.75 -2.31; O 126: -2.12 1.40 0.16; O 89: -2.13 -1.55 -0.33; O 165: 2.52 -0.80 1.09; Ga 43: -2.30 1.66 -1.66; O 81: -0.05 -3.30 -0.38; O 80: 2.92 0.64 -1.59; O 93: -0.88 0.25 3.29; Ga 26: 1.49 -3.10 -1.36; Ga 46: 2.08 -0.19 -3.12; In 5: 1.21 3.28 1.43; O 125: -0.57 2.77 2.55; O 142: -1.48 -2.17 -2.88", "O": "atom 158", "is": "the most changed O within 4 Å", "neighbours_(and_how_many_O_each_metal_has)": "Ga at 1.93 Å (4 O), Ga at 1.96 Å (4 O), Ga at 1.97 Å (4 O), Ga at 2.13 Å (5 O)", "from_the_defect_Å": 2.21, "in_the_perfect_film": "Ga at 1.89 Å (4 O), Ga at 1.92 Å (5 O), Ga at 2.05 Å (5 O), Ga at 2.07 Å (6 O)", "moved_from_there_Å": 0.37, "initial-state_shift_in_r²SCAN_eV": 1.44, "of_which_the_change_from_the_perfect_film_eV": 1.04, "absorption_in_the_perfect_film": {"cross-section_in_Mb_at_every_0.5_eV_from_528_eV": {"r²SCAN, whole hole": "0.00 0.00 0.00 0.00 0.00 0.00 0.00 0.01 0.03 0.07 0.14 0.26 0.46 0.70 1.17 1.55 1.33 1.15 1.04 0.84 0.77 0.83 0.79 0.72 0.69 0.68 0.61 0.57 0.59 0.57 0.54 0.45 0.35 0.31 0.32 0.34 0.32 0.29 0.29 0.30 0.32", "r²SCAN, half a hole": "0.00 0.00 0.00 0.00 0.00 0.00 0.01 0.03 0.05 0.09 0.15 0.24 0.34 0.52 0.92 1.21 1.24 1.26 1.24 1.07 1.04 1.05 0.94 0.90 0.96 0.92 0.76 0.72 0.75 0.81 0.75 0.57 0.45 0.42 0.44 0.42 0.38 0.35 0.35 0.38 0.38", "LAK, whole hole": "0.00 0.00 0.00 0.00 0.00 0.00 0.00 0.01 0.04 0.08 0.15 0.28 0.44 0.66 1.13 1.49 1.35 1.15 0.95 0.77 0.75 0.80 0.75 0.68 0.66 0.65 0.57 0.53 0.55 0.55 0.53 0.45 0.36 0.33 0.33 0.33 0.31 0.29 0.29 0.30 0.32"}, "peaks_in_eV_(and_Mb)": {"r²SCAN, whole hole": "535.5 (1.55), 538.6 (0.83)", "r²SCAN, half a hole": "536.7 (1.27), 540.1 (0.97), 542.6 (0.81)", "LAK, whole hole": "535.5 (1.49), 538.5 (0.80)"}, "edge_eV": {"r²SCAN, whole hole": 533.45, "r²SCAN, half a hole": 533.55, "LAK, whole hole": 533.41}, "mean_energy_eV": {"r²SCAN, whole hole": 539.06, "r²SCAN, half a hole": 539.54, "LAK, whole hole": 539.07}}, "absorption_with_the_defect": {"cross-section_in_Mb_at_every_0.5_eV_from_528_eV": {"r²SCAN, whole hole": "0.00 0.00 0.00 0.00 0.00 0.00 0.00 0.00 0.02 0.07 0.17 0.39 0.78 1.15 1.26 1.40 1.42 1.13 0.96 0.90 0.80 0.74 0.72 0.64 0.60 0.60 0.56 0.46 0.38 0.34 0.32 0.31 0.29 0.26 0.26 0.30 0.34 0.37 0.38 0.37 0.37", "r²SCAN, half a hole": "0.00 0.00 0.00 0.00 0.00 0.00 0.00 0.01 0.04 0.09 0.19 0.35 0.61 0.85 1.05 1.33 1.40 1.30 1.27 1.21 1.09 1.00 0.98 0.92 0.84 0.78 0.71 0.61 0.51 0.45 0.43 0.40 0.35 0.31 0.34 0.37 0.40 0.42 0.41 0.40 0.42", "LAK, whole hole": "0.00 0.00 0.00 0.00 0.00 0.00 0.00 0.01 0.03 0.09 0.20 0.44 0.80 1.09 1.19 1.34 1.37 1.15 0.94 0.82 0.73 0.70 0.67 0.61 0.57 0.56 0.53 0.46 0.39 0.34 0.31 0.29 0.28 0.26 0.27 0.31 0.34 0.36 0.37 0.36 0.35"}, "peaks_in_eV_(and_Mb)": {"r²SCAN, whole hole": "535.8 (1.45)", "r²SCAN, half a hole": "535.8 (1.42)", "LAK, whole hole": "535.8 (1.40)"}, "edge_eV": {"r²SCAN, whole hole": 533.22, "r²SCAN, half a hole": 533.23, "LAK, whole hole": 533.13}, "mean_energy_eV": {"r²SCAN, whole hole": 538.7, "r²SCAN, half a hole": 539.07, "LAK, whole hole": 538.68}}, "change_from_the_perfect_film_eV": {"edge": {"r²SCAN, whole hole": -0.24, "r²SCAN, half a hole": -0.31, "LAK, whole hole": -0.29}, "mean energy": {"r²SCAN, whole hole": -0.36, "r²SCAN, half a hole": -0.47, "LAK, whole hole": -0.39}}, "run_times": ["r²SCAN ground state, with core levels and field gradients, in VASP, 2 runs (167 to 168 atoms): 681 to 685 s each on 16 vCPUs (AMD EPYC, Intel Xeon).", "r²SCAN single point with a core hole, and its absorption at that density, in VASP, 2 runs (167 to 168 atoms): 2,093 to 3,279 s each on 16 vCPUs (AMD EPYC, Intel Xeon).", "r²SCAN single point with half a core hole, and its absorption at that density, in VASP, 2 runs (167 to 168 atoms): 2,618 to 3,161 s each on 16 vCPUs (AMD EPYC, Intel Xeon).", "LAK single point with a core hole, and its absorption at that density, in VASP, 2 runs (167 to 168 atoms): 2,687 to 2,869 s each on 16 vCPUs (AMD EPYC).", "LAK ground state, with core levels and field gradients, in VASP, 2 runs (167 to 168 atoms): 753 to 899 s each on 16 vCPUs (Intel Xeon)."]}